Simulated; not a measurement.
{"formula": "BaPd(PO4)2", "space_group": "C2/m", "property": "relaxed structure and formation energy", "method": {"name": "r²SCAN", "program": "dft", "known_error": "On oxides and halides in our tests, it missed measured formation enthalpies by 0.07 eV per atom and volumes by 1% on average. Its competing phases and elements may have used any of our builds. Put on one zero, their energies agreed within 0.13 meV per atom in nine of ten, but about one magnetic run in fifty ended in another state."}, "notes": ["A learned potential took the relaxation's first steps, and DFT finished it. No distortion of lower symmetry was looked for, except any that an order of spins or orbitals brings, so the crystal may be unstable against one.", "The hull is built from a list of measured and predicted phases of these elements, in the same method. Most of those were relaxed by a learned potential and then loosely by DFT, which in a few left the potential's cell as it was.", "In our tests the cohesive energies of 22 transition metals missed by 0.4 eV per atom on average, and a compound carries its elements' errors in proportion.", "A label such as O1 counts that element's sites, in the structure's order.", "The formation energy is relative to bcc Ba, fcc Pd (ferromagnetic in r²SCAN, unlike the real metal; the moments lower that metal by about 10 meV per Pd atom), black P (measured enthalpies usually start from red P or else from white P, which lies higher) and O₂ molecules.", "Our list of phases has no other structure of this formula, so none was compared.", "In our tests on compounds of Rh, Ir, Pd, Pt or Au with oxygen or a halogen, the gap in r²SCAN was typically 30 to 50% narrower than HSE06's, which may itself be too wide."], "values": {"formation_energy_eV_per_atom": -2.173, "energy_above_hull_meV_per_atom": 2, "cohesive_energy_eV_per_atom": 5.14, "band_gap_eV": 1.29, "gap_is_direct": false, "least_direct_gap_eV": 1.69, "density_g_per_cm3": 4.47, "volume_Å3_per_atom": 13.41, "magnetic_order": "none", "dimensions_of_bonding": 3, "is_polar": false, "nearest_neighbours_Å": {"P–O": 1.51, "Pd–O": 1.96, "Ba–O": 2.77}, "neighbours": {"Ba": "10 O (4 at 2.77, 2 at 2.78 and 4 at 3.10 Å)", "Pd": "6 O (2 at 1.96 and 4 at 1.99 Å) [PdO₆ octahedron, angles 85 to 95°]", "P": "4 O (1 at 1.51, 1 at 1.52 and 2 at 1.57 Å)", "O1": "1 P at 1.52 Å and 1 Pd at 1.96 Å (P–O–Pd 134°)", "O2": "1 P at 1.51 Å and 3 Ba (1 at 2.78 and 2 at 3.10 Å)", "O3": "1 P at 1.57 Å, 1 Pd at 1.99 Å (P–O–Pd 130°) and 1 Ba at 2.77 Å"}, "shortest_distances_of_other_pairs_Å": {"Ba–Pd": 3.89}, "lowest_mixture_of_other_formulas": [{"formula": "BaPdP2O7", "space_group": "Pnma", "share_of_atoms": 0.917, "formation_energy_eV_per_atom": -2.37, "structure_is_from": "the Materials Project"}, {"formula": "O2", "space_group": "C2/m", "share_of_atoms": 0.083, "formation_energy_eV_per_atom": -0.028, "structure_is_from": "the Materials Project"}], "energy_above_that_mixture_meV_per_atom": 2}, "structure": {"cell": {"a": 7.972, "b": 5.216, "c": 7.779, "beta": 95.59}, "sites": [["Ba", "2a", 0, 0, 0], ["Pd", "2c", 0, 0, 0.5], ["P", "4i", 0.3747, 0, 0.6963], ["O", "4i", 0.2471, 0, 0.5371], ["O", "4i", 0.3152, 0, 0.8753], ["O", "8j", 0.0098, 0.2577, 0.3118]], "relaxed_in": "r²SCAN", "before_relaxation": {"source": "a calculated one from the Open Quantum Materials Database", "space_group": "C2/m", "cell": {"a": 7.928, "b": 5.235, "c": 7.73, "beta": 95.48}, "sites": [["Ba", "2a", 0, 0, 0], ["Pd", "2c", 0, 0, 0.5], ["P", "4i", 0.3762, 0, 0.6996], ["O", "4i", 0.2507, 0, 0.5359], ["O", "4i", 0.3151, 0, 0.8806], ["O", "8j", 0.0066, 0.2578, 0.3072]]}}, "notes_on_the_results": {"notes": ["Through its 10 O, Ba shares edges with 6 Ba, 2 Pd and 4 P, and corners with 2 P. Through its 6 O, Pd shares edges with 2 Ba, and corners with 6 P. Through its 4 O, P shares edges with 2 Ba, and corners with 1 Ba and 3 Pd.", "The relaxed crystal is itself among the listed phases, one from OQMD.", "No moments survive from a start with parallel spins.", "The band gap is indirect, from the zone-boundary point k = (1, 0, 0) to the zone-boundary point k = (0.5, 0.5, 0). The least direct gap lies at a point near k = (0.26, 0.49, −0.42). Here k is in the reciprocal axes of the conventional cell."]}, "run_times": {"relaxation_and_ground_state": ["The learned potential PET-MAD, first guess at the structure, which DFT may not use (12 atoms): 9 s on 4 vCPUs (AMD EPYC).", "r²SCAN single point, 2 runs (12 atoms): 15 s (64 k-points, spin-polarised) and 19 s (256 k-points) on 4 vCPUs (AMD EPYC).", "r²SCAN relaxation (12 atoms, 64 k-points, 7 steps): 17 s on 4 vCPUs (AMD EPYC).", "r²SCAN single point with band energies (12 atoms, 64 k-points, bands at 125 k-points): 10 s on 16 vCPUs (AMD EPYC).", "r²SCAN single point with band energies, 2 runs (12 atoms, 64 k-points): 10 s (bands at 60 k-points) and 10 s (bands at 15 k-points) on 4 vCPUs (AMD EPYC).", "Together these used 8.0 vCPU-minutes."]}}